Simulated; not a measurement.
{"formula": "CaAu4Ge", "space_group": "Pmma", "property": "band gap", "method": {"name": "HSE06, without phonons or spin–orbit coupling", "program": "dft", "known_error": "In our tests HSE06 closed several narrow gaps, of up to 0.3 eV, and an optical one of 0.75 eV. A zero can also be false where the real crystal has a lower symmetry."}, "structure": {"cell": {"a": 7.547, "b": 4.003, "c": 7.95}, "sites": [["Ca", "2e", 0.25, 0, 0.4017], ["Au", "2a", 0, 0, 0], ["Au", "2f", 0.25, 0.5, 0.1158], ["Au", "4j", 0.0567, 0.5, 0.6671], ["Ge", "2e", 0.25, 0, 0.7908]], "relaxed_in": "r²SCAN", "starting_structure": "a calculated one from the Alexandria database"}, "values": {"band_gap_eV": 0.0, "band_gap_with_spin_orbit_eV": null}, "ground_state": {"method": "r²SCAN", "program": "dft", "energy_above_hull_meV_per_atom": 79, "band_gap_eV": 0.0, "band_gap_with_spin_orbit_eV": 0.0, "magnetic_order": "none"}, "notes_on_the_results": {"notes": ["HSE06 with spin–orbit coupling wasn't run, since so plain a metal would have no gap with it either."]}, "run_times": {"this_property": ["HSE06 single point with band energies (12 atoms, 72 k-points, bands at 8 k-points): 64 s on 16 vCPUs (Intel Xeon)."]}}